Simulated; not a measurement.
{"material": "Fm-3m Ir(111) on Pm-3n Nb₃Te(111)", "family": "joints between two conductors", "design": {"substrate": "Nb3Te", "film": "Ir", "fit": 1}, "method": "One abrupt interface between two stoichiometric slabs in vacuum, at 0 K, with the film strained to the substrate. Indices are on the axes of each space group's standard setting. Each crystal was relaxed beforehand in r²SCAN+rVV10 in VASP. The learned potential PET-MAD ranked its faces and endings, and with D3 chose the arrangement, and but for magnetic metals and some other magnets set the film's thinning and inner displacements and each slab's far face, which DFT holds as they are. r²SCAN+rVV10 in our DFT code (PAW, 480 eV, dipole correction) relaxed up to 6 Å on each side of the interface, and the same atoms of each slab alone, for up to three pairs of endings. The values are those of the pair with the highest work of separation less the cost of its two cuts, which is the potential's less what the bare slabs gain in DFT.", "check_against_measurements": {"summary": "The works were compared with published values for 30 pairs. The 6 pairs of solid elements, whose values rest on estimated surface energies, were 0.27 J/m² off (root mean square), but the 24 of a metal on a carbide, nitride or boride, mostly measured as liquid drops and then raised by 28% (the median by which the solid metals' calculated surface energies exceed their liquids' measured surface tensions), were 1.3 J/m² too high on average, and their differences hardly beat predicting none (1.15 against 1.26 J/m²). The work functions of 41 faces, nearly all of elements, were 0.31 eV off, and 0.11 eV too low on average. Works between other compounds, and the distance, are unchecked. About a fifth of the library was added after this comparison: most of its magnets, ordered alloys and semimetals, every crystal of over 24 atoms, and those with Pr, Nd or a noble gas.", "properties": {"work of separation": {"bar": "missed, with an error in a change of 1.18 J/m², against a bar of 0.45 and 1.44 for predicting no change", "least_change_taken_as_resolved": "1.45 J/m²"}, "contact potential": {"bar": "missed, with an error in a change of 0.41 eV, against a bar of 0.30 and 0.82 for predicting no change", "least_change_taken_as_resolved": "0.45 eV"}}}, "warnings": ["Nothing tests how far the two crystals would react in time, or whether this interface could be grown. Other faces, endings or oxygen contents can give very different values."], "caution": "Some of these results are doubtful; see the notes after them.", "substrate": {"formula": "Nb3Te", "space_group": "Pm-3n", "lattice_lengths_A": [5.254, 5.254, 5.254], "face": "(111)", "cells_in_the_ending": 1, "outer_planes_before_relaxing": "Nb₃, Te at 0.8 Å, Nb₃ at 1.5 Å, Te at 2.3 Å", "on_the_relaxed_bare_face": "each element's outermost atom lies at a depth of 0.0 Å for Nb and 0.5 Å for Te", "bare_work_function_eV": 3.64}, "film": {"formula": "Ir", "space_group": "Fm-3m", "lattice_lengths_A": [3.833, 3.833, 3.833], "face": "(111)", "cells_in_the_ending": 1, "outer_planes_before_relaxing": "Ir, Ir at 2.2 Å", "note": "The lattice lengths are the unstrained crystal's, and the bare levels the strained film's.", "bare_work_function_eV": 5.54}, "fit": "7 cells of Ir(111) on 1 of Nb₃Te(111), with [12-3] along [10-1], in 47.8 Å² and 74 atoms; the film is strained by +3.6% and +3.6% in the plane and −1.6% along its normal", "values": {"work_of_separation_J_per_m2": 4.87, "shortest_distance_across_A": 2.54, "contact_potential_eV": 1.9}, "standard_errors": {}, "definitions": {"work_of_separation_J_per_m2": "The energy to part the interface into two relaxed slabs, with the film still strained.", "shortest_distance_across_A": "The shortest distance between an atom of the substrate and one of the film.", "contact_potential_eV": "The film's work function less the substrate's, on the bare faces that join."}, "search": ["the learned potential PET-MAD, with D3's dispersion, relaxed 64 placings of 2 pairs of endings, and has a work of separation of 5.19 J/m² for this one", "Nb₃Te ends, before relaxing and in one cell of its face, in Nb₃, Te at 0.8 Å, Nb₃ at 1.5 Å, Te at 2.3 Å"], "other_endings": ["in the same DFT with Nb₃Te ending in Te, Nb₃ at 0.8 Å, Te at 1.5 Å, Nb₃ at 2.3 Å, which ranks 0.91 J/m² behind: contact potential +1.66 eV and work of separation 3.98 J/m², with a bare work function of 3.88 eV for Nb₃Te and Ir–Nb nearest across (its joined cell's furthest atom, of Nb, moved 0.32 Å)"], "bonding": "shortest distance across 2.54 Å (Ir–Nb, the film's atom first); contacts within 1.17 times their covalent radii and 0.7 Å of both atoms' shortest: Ir–Nb 31.4 per nm² at 2.54–3.11 Å", "structure": {"cell_A": [[7.43, 0.0, 0.0], [-3.715, 6.434, 0.0], [0.0, 0.0, 38.4]], "symbols": "Te Nb Nb Nb Te Nb Nb Nb Te Nb Nb Nb Te Nb Nb Nb Te Nb Nb Nb Te Nb Nb Nb Te Nb Nb Nb Te Nb Nb Nb Ir Ir Ir Ir Ir Ir Ir Ir Ir Ir Ir Ir Ir Ir Ir Ir Ir Ir Ir Ir Ir Ir Ir Ir Ir Ir Ir Ir Ir Ir Ir Ir Ir Ir Ir Ir Ir Ir Ir Ir Ir Ir", "substrate_atoms": 32, "positions_from_the_learned_potential_A": [[-0.0, 4.29, 7.16], [2.94, 4.94, 8.07], [1.69, 0.08, 8.07], [6.52, 1.43, 8.07], [3.72, 2.15, 8.54], [1.03, 5.89, 9.45], [-1.9, 4.38, 9.45], [0.88, 2.61, 9.46], [0.0, 0.0, 10.35], [2.79, 0.56, 10.92], [5.56, 2.14, 10.92], [2.8, 3.74, 10.92], [0.0, 4.29, 11.7], [0.94, 1.62, 12.47], [5.56, 0.0, 12.47], [4.65, 4.81, 12.48], [3.71, 2.14, 13.22], [-0.93, 2.67, 13.97], [1.87, 4.29, 13.97], [-0.94, 5.9, 13.97], [7.43, 0.0, 14.75], [4.62, 3.8, 15.47], [1.83, 2.11, 15.48], [4.69, 0.53, 15.47], [-0.0, 4.29, 16.21], [2.76, 4.87, 17.09], [-1.89, 6.39, 17.08], [-0.87, 1.6, 17.09], [3.72, 2.14, 17.61], [0.74, 5.96, 18.45], [-1.82, 4.09, 18.45], [1.08, 2.81, 18.46], [5.31, 2.45, 31.24], [-1.59, 3.98, 29.13], [-0.53, 2.75, 26.96], [5.33, 2.45, 24.76], [-1.59, 4.02, 22.57], [-0.59, 2.64, 20.4], [3.19, 0.61, 31.24], [3.72, 2.14, 29.13], [4.78, 0.92, 26.96], [3.18, 0.59, 24.76], [3.72, 2.14, 22.67], [4.82, 0.99, 20.49], [2.66, 3.37, 31.24], [3.19, 4.9, 29.13], [4.25, 3.67, 26.96], [2.65, 3.38, 24.76], [3.22, 4.94, 22.62], [4.16, 3.67, 20.49], [-2.65, 5.21, 31.24], [1.6, 0.3, 29.13], [-1.06, 5.51, 26.96], [-2.63, 5.21, 24.78], [1.54, 0.31, 22.62], [-1.12, 5.61, 20.4], [0.54, 1.53, 31.24], [1.07, 3.06, 29.13], [2.13, 1.83, 26.96], [0.52, 1.54, 24.79], [1.03, 3.03, 22.57], [2.18, 1.75, 20.49], [0.01, 4.29, 31.24], [0.54, 5.82, 29.13], [1.6, 4.59, 26.96], [0.01, 4.28, 24.73], [0.58, 5.8, 22.57], [1.72, 4.59, 20.4], [2.13, 6.12, 31.24], [6.37, 1.22, 29.13], [-3.71, 6.43, 26.96], [2.12, 6.1, 24.78], [6.4, 1.17, 22.62], [3.71, 6.43, 19.07]], "relaxed_positions_A": [[-0.0, 4.29, 7.16], [2.94, 4.94, 8.07], [1.69, 0.08, 8.07], [6.52, 1.43, 8.07], [3.72, 2.15, 8.54], [1.03, 5.89, 9.45], [-1.9, 4.38, 9.45], [0.88, 2.61, 9.46], [0.0, 0.0, 10.35], [2.79, 0.56, 10.92], [5.56, 2.14, 10.92], [2.8, 3.74, 10.92], [0.0, 4.29, 11.7], [0.94, 1.62, 12.47], [5.56, 0.0, 12.47], [4.65, 4.81, 12.48], [3.71, 2.14, 13.22], [-0.93, 2.68, 13.97], [1.86, 4.29, 13.97], [-0.93, 5.9, 13.97], [7.43, 0.0, 14.76], [4.63, 3.8, 15.49], [1.83, 2.11, 15.49], [4.69, 0.53, 15.49], [-0.0, 4.29, 16.21], [2.76, 4.86, 17.1], [-1.88, 6.39, 17.11], [-0.88, 1.61, 17.1], [3.72, 2.15, 17.63], [0.74, 5.97, 18.47], [-1.81, 4.09, 18.48], [1.08, 2.82, 18.47], [5.32, 2.45, 31.26], [-1.58, 3.98, 29.16], [-0.52, 2.75, 26.98], [5.32, 2.45, 24.8], [-1.59, 4.01, 22.62], [-0.57, 2.66, 20.44], [3.19, 0.61, 31.26], [3.72, 2.14, 29.16], [4.78, 0.91, 26.98], [3.19, 0.59, 24.8], [3.72, 2.14, 22.69], [4.83, 0.99, 20.52], [2.66, 3.37, 31.26], [3.19, 4.9, 29.16], [4.25, 3.67, 26.98], [2.65, 3.37, 24.8], [3.22, 4.93, 22.66], [4.17, 3.67, 20.52], [-2.64, 5.2, 31.26], [1.6, 0.3, 29.16], [-1.05, 5.51, 26.98], [-2.63, 5.21, 24.81], [1.55, 0.31, 22.65], [-1.12, 5.6, 20.44], [0.54, 1.53, 31.26], [1.07, 3.06, 29.16], [2.13, 1.83, 26.98], [0.53, 1.54, 24.81], [1.04, 3.04, 22.61], [2.18, 1.76, 20.52], [0.01, 4.28, 31.26], [0.54, 5.82, 29.16], [1.6, 4.59, 26.98], [0.01, 4.28, 24.77], [0.57, 5.8, 22.62], [1.71, 4.6, 20.44], [2.13, 6.12, 31.26], [6.38, 1.22, 29.16], [-3.71, 6.43, 26.98], [2.12, 6.11, 24.81], [6.39, 1.17, 22.65], [3.69, 6.43, 19.13]], "largest_force_eV_per_A": 0.021}, "notes_on_the_results": {"warnings": ["The joined cell has rearranged, moving an atom of Ir in Ir by 1.3 Å, and another search could end elsewhere."]}, "run_times": ["structure search with the learned potential PET-MAD and D3 (74 atoms): 166 s on 16 vCPUs (Intel Xeon).", "r²SCAN+rVV10 relaxation of a slab in our DFT code, 5 runs (32 to 74 atoms): 90 to 422 s each on 16 vCPUs (AMD EPYC, Intel Xeon).", "r²SCAN+rVV10 single point of a slab in our DFT code, 5 runs (32 to 74 atoms): 35 to 449 s each on 16 vCPUs (AMD EPYC, Intel Xeon)."]}